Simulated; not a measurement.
{"formula": "Sr2SnO2Se2", "space_group": "C2/m", "property": "lattice thermal conductivity", "of": {"temperature_K": 300}, "method": {"name": "the phonons' Boltzmann equation with three-phonon, four-phonon and isotope scattering, and wave-like tunnelling between branches, on forces from r²SCAN", "program": "The DFT code, phono3py 4.13 and FourPhonon 1.3, with our own scripts for the force constants", "known_error": "In our test of r²SCAN near 300 K on 44 crystals that are bonded in three dimensions, it lay typically 13% above single crystals' measured values and 50% above polycrystals', and one in ten was off by a factor of 2."}, "notes": ["The crystal is taken as perfectly ordered, and any mixing of its elements on one kind of site, as in a solid solution, would usually lower the conductivity, and greatly if their masses differ widely.", "The conductivity is a mean over directions, for the perfect lattice as it is at 0 K, whether or not that survives to this temperature.", "The force constants were fitted to the forces in 206 randomly displaced supercells, with Born charges found by perturbation theory with r²SCAN.", "The strongest bonds set the cubic forces' share, which says little of a loosely held atom.", "The carriers' medians are weighted by the heat that each mode carries, and that of the free path needn't be the product of the other two. These medians follow whichever modes still carry the heat, so more scattering can raise them.", "Branches are counted from the lowest at each wavevector.", "The phonons' mesh has 1,710 wavevectors, and a listed mode's share of the heat is that of all its equivalent wavevectors together. The modes nearest Γ also stand for the longer waves that the mesh misses, so their shares, and those of the lowest frequencies, depend on the mesh.", "Tunnelling between branches is in the conductivity, and is left out of the shares of the heat and of the medians.", "Wavevectors q are in the reciprocal axes of the conventional cell.", "The values leave out spin–orbit coupling.", "The remaining notes are on the crystal's structure and ground state.", "The gap in r²SCAN is typically 20 to 30% too narrow, by our tests."], "caution": "Some of these results are doubtful; see the notes after them.", "structure": {"cell": {"a": 12.192, "b": 3.949, "c": 7.311, "beta": 121.05}, "sites": [["Sr", "4i", 0.1924, 0, 0.7427], ["Sn", "2a", 0, 0, 0], ["O", "4i", 0.1818, 0, 0.0746], ["Se", "4i", 0.4458, 0, 0.6969]], "relaxed_in": "r²SCAN", "starting_structure": "a calculated one from the Alexandria database"}, "values": {"conductivity_W_per_m_K": 3.5, "conductivity_by_axis_W_per_m_K": {"a": 3.7, "b": 4.3, "c": 2.9}, "principal_conductivities_W_per_m_K": [2.4, 3.8, 4.3], "isotopically_pure_conductivity_W_per_m_K": 3.5, "conductivity_in_100_nm_grains_W_per_m_K": 2.6, "conductivity_by_axis_within_one_100_nm_grain_W_per_m_K": {"a": 2.8, "b": 3.5, "c": 1.9}, "frequency_below_which_heat_is_carried_in_100_nm_grains_cm-1": {"50%": 72, "90%": 361}, "percent_of_heat_by_the_lowest_three_branches_in_100_nm_grains": 58, "lattice_thermal_diffusivity_mm2_per_s": 2.0, "isochoric_heat_capacity_MJ_per_m3_K": 1.73, "heat_carriers": {"median_free_path_nm": 18, "median_speed_km_per_s": 2.2, "median_lifetime_ps": 8.1, "percent_of_heat_capacity_that_carries_half_the_heat": 2.0}, "frequency_below_which_heat_is_carried_cm-1": {"50%": 54, "90%": 342}, "percent_of_heat_by_frequency_cm-1": {"0 to 50": 47, "50 to 100": 26, "100 to 150": 13, "150 to 200": 3, "200 to 250": 0, "250 to 300": 0, "300 to 350": 2, "350 to 400": 6, "over 400": 4}, "percent_of_heat_by_branch": {"1": 15, "2": 28, "3": 25, "4": 3, "5": 2, "6": 2, "7 to 21": 25}, "modes_that_carry_the_most_heat": [{"branch": 2, "at": "q = (0, 0, 1/9)", "equivalent_wavevectors": 2, "frequency_cm-1": 15, "speed_km_per_s": 2.5, "lifetime_ps": 330, "percent_of_heat": 4.0}, {"branch": 3, "at": "q = (1/5, 0, −1/9)", "equivalent_wavevectors": 2, "frequency_cm-1": 29, "speed_km_per_s": 4.7, "lifetime_ps": 47, "percent_of_heat": 2.0}, {"branch": 3, "at": "q = (1/5, 1/19, −1/9)", "equivalent_wavevectors": 4, "frequency_cm-1": 32, "speed_km_per_s": 4.3, "lifetime_ps": 28, "percent_of_heat": 1.6}, {"branch": 2, "at": "q = (0, 1/19, 1/9)", "equivalent_wavevectors": 4, "frequency_cm-1": 20, "speed_km_per_s": 2.6, "lifetime_ps": 74, "percent_of_heat": 1.5}, {"branch": 3, "at": "q = (0, 1/19, 0)", "equivalent_wavevectors": 2, "frequency_cm-1": 21, "speed_km_per_s": 4.6, "lifetime_ps": 51, "percent_of_heat": 1.5}, {"branch": 3, "at": "q = (1/5, 0, 0)", "equivalent_wavevectors": 2, "frequency_cm-1": 28, "speed_km_per_s": 4.3, "lifetime_ps": 40, "percent_of_heat": 1.5}, {"branch": 1, "at": "q = (0, 1/19, 1/9)", "equivalent_wavevectors": 4, "frequency_cm-1": 18, "speed_km_per_s": 2.3, "lifetime_ps": 88, "percent_of_heat": 1.5}, {"branch": 2, "at": "q = (1/5, 1/19, −1/9)", "equivalent_wavevectors": 4, "frequency_cm-1": 21, "speed_km_per_s": 2.9, "lifetime_ps": 44, "percent_of_heat": 1.2}], "heat_capacity_weighted_anharmonic_linewidth_percent_of_frequency": 2.1, "cubic_forces_at_classical_thermal_displacements_percent_of_harmonic": 18, "four_phonon_percent_of_heat_carrying_phonons_scattering": 11, "tunnelling_percent_of_conductivity": 4}, "ground_state": {"method": "r²SCAN", "program": "dft", "energy_above_hull_meV_per_atom": 62, "magnetic_order": "none"}, "notes_on_the_results": {"notes": ["The direction of the lowest principal value lies 6° from the normal to a and b.", "The conductivity would be 16% higher without four-phonon scattering, and 2% lower in the relaxation-time approximation.", "Our own correction for the longest sound waves, which phono3py's mesh samples poorly, gives 9% of the conductivity.", "The grains' walls are taken to scatter every phonon. The conductivity in grains includes 0.14 W/(m K) of tunnelling, which was calculated again with the walls' scattering added to the modes' widths. The values by axis within one grain include tunnelling.", "Tunnelling isn't calculated again for the mean values without four-phonon scattering and with one isotope of each element, but is held at 0.14 W/(m K).", "By the fitted force constants, the lowest optical mode at Γ is 84 cm⁻¹, moving the atoms mostly along b, with 70% of its kinetic energy on Sn and 25% on Sr; and the lowest mode of the waves that double the cell, at q = (0, 0, 1/2), is 32 cm⁻¹, moving the atoms mostly along b, with 36% of its kinetic energy on Sr, 32% on Se and 25% on Sn. Under 40 cm⁻¹ the fit can be off by tens of cm⁻¹, and can hide a weak instability. A mode can be low because its atoms are heavy, so these shares needn't show which atom is held most loosely.", "A separate calculation of its harmonic spectrum, by frozen waves, found no imaginary mode at its own wavevectors."]}, "run_times": {"this_property": ["Drawing of randomly displaced supercells: 2 s on 4 vCPUs (Intel Xeon).", "r²SCAN single point, 210 runs: from 6 s (28 atoms, 4 k-points) to 63 s (35 atoms, 9 k-points) on 4 vCPUs, summing to 79 min.", "r²SCAN DFPT permittivity and Born charges with their ground state (7 atoms, 108 k-points, further k-points of its own for the field's response): 61 s on 16 vCPUs (Intel Xeon).", "phono3py and FourPhonon, phonon Boltzmann transport with three-phonon scattering and randomly sampled four-phonon processes, after a fit of force constants to given forces (7 atoms, 1,710 three-phonon q-points): 6.6 min on 16 vCPUs (AMD EPYC).", "Together these used 7.3 vCPU-hours."]}}